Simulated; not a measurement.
{"material": "P-3m1 La₂O₃(0001) on P-6m2 WN(10-10)", "what": "A dielectric film's permittivity, and the inverse capacitance of its ideal interface, calculated in r²SCAN+rVV10", "check_against_measurements": "The interface capacitance from this method failed its check against measurements, so it is only an ideal, abrupt interface's and shouldn't be taken for a real device's. On six measured capacitors it did worse than guessing, being about 60 m²/F too low for two of amorphous Al₂O₃, for which sapphire stood in, and from 7 too low to 9 too high for the others. The permittivities were far better than guessing, but also missed the bars that were set beforehand: the static one through a few crystals with soft modes, and the electronic one narrowly.", "cell": {"method": "Both lattices are from r²SCAN+rVV10 in VASP, and the electrode is strained to fit the film. This is the pair's smallest fit, whose faces needn't be those that would grow. The learned potential PET-MAD, with D3's dispersion, relaxed 32 placings and chose the endings and how the two lie. r²SCAN+rVV10 in our DFT code then relaxed the stack to 0.01 eV/Å, within any symmetry that it nearly had, and with the electrode's last 3 Å held where that potential left it. The DFT runs have no spin. It wasn't searched for unstable modes, and nothing tests whether the two would react.", "film": {"bulk_lattice_lengths_A": [3.924, 3.924, 6.077], "atoms": 60, "thickness_between_outer_atoms_A": 22.8, "plane_at_the_interface_before_relaxing": "3 O"}, "electrode": {"bulk_lattice_lengths_A": [2.845, 2.845, 2.888], "atoms": 40, "thickness_between_outer_atoms_A": 8.2, "plane_at_the_interface_before_relaxing": "5 N", "strain_in_the_plane": "+0.8% and −3.3%"}, "shortest_distance_across": "1.90 Å, from the electrode's W to the film's O"}, "definitions": "The permittivity is along the film's normal. For a film of thickness t, 1/C per area is t/(ε ε₀) plus this one interface's inverse capacitance, and a capacitor's other interface adds its own. t counts from where the film would begin if all its atoms had the density of its middle, and each Å by which that plane is moved into the film adds 11.29/ε m²/F. A negative value only means that the film acts thinner than t. The added oxide thickness is the same quantity in Å of SiO₂. The electrode's imperfect screening is included. A small part of that, the Fermi level's rise within its bands, was worked out from its levels outside the program. Here t counts from 1.18 Å above the electrode's highest atom. Our DFT code's own output counts t from the input's dielectric_boundary, midway between the two sides, and lacks that small part, so it prints another value.", "with_relaxed_ions": {"method": "r²SCAN+rVV10, on 7×3 k-points with 0.15 eV of Gaussian smearing. A charged sheet over the film draws in 3×10¹² electrons per cm², and the values come from a straight line through the potential's change in the film. The ions relax in its field, at 0 K, with the film free along its normal and in shear but clamped in its plane. Constant forces cancel those that the first relaxation left.", "program": "Our DFT code (PAW, 500 eV)", "known_error": "The permittivity was a median of 4% from measurements at room temperature, on 39 crystals, but four of the five measured above 30 came out 18 to 110% too high. The inverse capacitance failed its check, and in trials on about 40 stacks a thicker film, a tighter relaxation or an electrode's finer k-mesh moved it by up to 0.8 m²/F, but for one that then fell into another structure.", "errors_from_the_lines_bend_and_any_leak_alone": {"permittivity": 0.2, "inverse_capacitance_m2_per_F": 0.05}, "static_permittivity": 25.3, "inverse_interface_capacitance_m2_per_F": -0.7, "added_oxide_thickness_A": -0.2}, "with_frozen_ions": {"method": "r²SCAN+rVV10, on 7×3 k-points with 0.15 eV of Gaussian smearing. A charged sheet over the film draws in 3×10¹² electrons per cm², and the values come from a straight line through the potential's change in the film. The ions are frozen.", "program": "Our DFT code (PAW, 500 eV)", "known_error": "The permittivity was 5% too high on average, against 36 measured crystals. This inverse capacitance wasn't compared with measurements. A k-mesh twice as fine moved it by up to 0.3 m²/F on ten electrodes. VASP repeated it within 0.5 on five of the six stacks that had a value in both codes.", "errors_from_the_lines_bend_and_any_leak_alone": {"permittivity": 0.03, "inverse_capacitance_m2_per_F": 0.2}, "electronic_permittivity": 4.42, "inverse_interface_capacitance_m2_per_F": 2.4, "added_oxide_thickness_A": 0.8}, "bulk_crystal": {"method": "The dielectric response of the film's bulk crystal in r²SCAN+rVV10, along the film's normal, at 0 K and in a fixed cell", "program": "our DFT code", "known_error": "Against measurements, the electronic value was 5% too high on average (41 crystals). The static one was a median of 5% off (43), but up to 60% too high where a mode is soft, and over three times too high in rutile.", "pressure_at_this_lattice_GPa": 0.3, "static_permittivity": 24.9, "electronic_permittivity": 4.42}, "structure": {"about": "As relaxed above. The first 60 atoms are the film's.", "cell_in_the_plane_A": [[3.924, 0.0], [-1.962, 10.195]], "symbols": "O La O La O O La O La O O La O La O O La O La O O La O La O O La O La O O La O La O O La O La O O La O La O O La O La O O La O La O O La O La O W N W N W N W N W N W N W N W N W N W N W N W N W N W N W N W N W N W N W N W N", "positions_A": "0.02 2.22 38.80; 1.98 1.09 38.20; 0.02 -0.04 36.69; 0.02 2.22 35.21; 1.98 1.09 34.55; 0.02 2.21 32.76; 1.98 1.08 32.11; 0.02 -0.06 30.62; 0.02 2.22 29.13; 1.98 1.08 28.47; 0.02 2.22 26.70; 1.98 1.10 26.03; 0.02 0.02 24.50; 0.02 2.20 23.01; 1.99 1.12 22.35; 0.02 2.14 20.47; 1.99 1.08 19.82; 1.98 9.70 18.36; 0.02 2.32 16.80; 1.98 1.13 17.08; 1.98 5.62 38.81; 0.02 4.49 38.20; 1.98 3.36 36.69; 1.98 5.61 35.20; 0.02 4.48 34.54; 1.98 5.62 32.76; 0.02 4.48 32.10; 1.98 3.34 30.62; 1.98 5.62 29.13; 0.02 4.48 28.49; 1.98 5.61 26.70; 0.02 4.49 26.03; 1.98 3.36 24.53; 1.98 5.59 23.03; 0.02 4.45 22.33; 1.99 5.63 20.56; 0.03 4.43 19.91; 1.99 3.48 18.54; 2.00 5.61 17.12; 0.03 4.58 16.72; 0.02 9.01 38.80; 1.98 7.88 38.20; 0.02 6.74 36.69; 0.02 9.02 35.21; 1.98 7.88 34.55; 0.02 9.02 32.78; 1.98 7.89 32.11; 0.02 6.77 30.61; 0.02 9.01 29.11; 1.98 7.89 28.44; 0.02 9.01 26.63; 1.98 7.85 26.00; 0.02 6.67 24.55; 0.02 9.06 23.07; 1.98 7.88 22.48; 0.02 9.07 20.68; 1.98 7.92 20.03; 0.02 7.00 18.37; 0.02 9.02 17.01; 1.97 7.78 16.01; 0.96 2.58 6.00; 2.93 2.58 6.74; -0.01 1.56 8.39; 1.95 1.56 9.27; 0.97 2.59 10.94; 2.93 2.59 11.72; -0.03 1.55 13.38; 1.94 1.59 14.14; 0.96 6.66 6.00; -1.00 6.66 6.74; -0.01 5.64 8.39; 1.95 5.65 9.28; 0.99 6.67 10.95; -0.94 6.62 11.72; 0.01 5.68 13.36; 1.99 5.56 14.22; 2.93 4.62 6.00; 0.96 4.62 6.74; 1.95 3.60 8.39; -0.02 3.62 9.28; 2.95 4.64 10.96; 1.01 4.60 11.75; 1.96 3.60 13.42; -0.01 3.51 14.16; 2.93 0.55 6.00; 0.96 0.54 6.74; -0.01 9.72 8.39; 1.95 9.71 9.26; 2.91 0.53 10.93; 0.93 0.57 11.71; -0.03 9.70 13.33; 1.90 9.83 14.19; -1.00 8.70 6.00; 0.96 8.70 6.74; 1.95 7.68 8.39; -0.01 7.68 9.27; -1.02 8.69 10.93; 0.91 8.74 11.69; 1.96 7.70 14.11; 0.00 7.70 14.20"}, "run_times": ["structure search with the learned potential PET-MAD and D3 (100 atoms): 162 s on 16 vCPUs (AMD EPYC).", "r²SCAN+rVV10 relaxation of the stack in our DFT code (100 atoms): 1,104 s on 16 vCPUs (AMD EPYC).", "r²SCAN+rVV10 gating of the stack with frozen ions in our DFT code (100 atoms): 584 s on 16 vCPUs (AMD EPYC).", "r²SCAN+rVV10 gating of the stack with relaxed ions in our DFT code (100 atoms): 2,221 s on 32 vCPUs (AMD EPYC).", "r²SCAN+rVV10 dielectric response of the bulk crystal in our DFT code (5 atoms): 27 s on 16 vCPUs (AMD EPYC)."]}